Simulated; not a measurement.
{"formula": "Ni6PtSb", "space_group": "Fm-3m", "property": "Mössbauer parameters", "of": {"nucleus": "121Sb"}, "method": {"name": "r²SCAN", "program": "dft", "known_error": "In our tests its isomer shifts missed 16 measured ones by 0.5 mm/s on average, and its quadrupole couplings missed 83 measured ones of various elements, three of them Sb's, by 10% in the median."}, "notes": ["The parameters are for atoms at rest. Velocities are for the γ ray of 37.13 keV.", "The hyperfine field rests on the calculated magnetic order, leaves out its orbital and dipolar parts, and isn't given as a value. At Sb in Pd₂MnSb it was 15% too large (Phys. Rev. C 13, OSTI 7362589).", "The isomer shift is against InSb, from the density at the nucleus by a straight line that is fitted to the measured shifts of 16 sites. In our tests that line put InSb itself at +0.47 mm/s, and not at zero. How well it ranks similar crystals hasn't been tested.", "The values leave out spin–orbit coupling.", "The remaining notes are on the crystal's structure and ground state.", "r²SCAN can give a metal moments that are too large, or that the real one lacks, and can choose the wrong order."], "structure": {"cell": {"a": 7.323}, "sites": [["Ni", "24d", 0, 0.25, 0.25], ["Pt", "4a", 0, 0, 0], ["Sb", "4b", 0.5, 0.5, 0.5]], "relaxed_in": "r²SCAN", "starting_structure": "a calculated one, made by putting other elements into a structure from the Materials Project or the Crystallography Open Database and relaxing it with the learned potential PET-OMat"}, "values": {"sites": {"Sb": {"isomer_shift_mm_per_s": 2.51, "quadrupole_coupling_mm_per_s": 0, "contact_hyperfine_field_T": null}}}, "ground_state": {"method": "r²SCAN", "program": "dft", "energy_above_hull_meV_per_atom": 44, "magnetic_order": "ferromagnetic"}, "notes_on_the_results": {"notes": ["At Sb the calculation gives a contact hyperfine field of +29.0 T, counted as positive along the crystal's net spin moment.", "By Löwdin's projections, Sb's valence shell holds 1.61 s and 3.66 p electrons. These counts move charge from anions to cations, so they compare only between sites with like neighbours, and to about 0.03 electron. In a few test crystals an s electron was worth about −19 mm/s of shift, and a p electron +1."]}, "run_times": {"this_property": ["r²SCAN single point with electric field gradients (8 atoms, 16×16×16 k-mesh, spin-polarised): 29 s on 16 vCPUs (AMD EPYC).", "r²SCAN single point with electric field gradients (8 atoms, 12×12×12 k-mesh, spin-polarised): 55 s on 4 vCPUs (AMD EPYC).", "r²SCAN single point (8 atoms, 1,024 k-points, spin-polarised): 42 s on 4 vCPUs (AMD EPYC).", "Together these used 14 vCPU-minutes."]}}